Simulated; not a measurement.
{"formula": "La2Mo2O9", "space_group": "P1", "property": "surface energy and band edges", "of": {"face": "(0 1 1)", "terminations": ["O, with O at 0.12 Å, half a plane of O at 0.32 Å, O at 0.99 Å, Mo (out of MoO) at 1.12 Å and La at 1.45 Å beneath it as cut", "O (out of MoO), with half a plane of O at 0.84 Å and O at 1.26 Å beneath it as cut"]}, "method": {"name": "r²SCAN on a slab", "program": "dft"}, "notes": ["The cut isn't flat, but goes round some atoms.", "The cut breaks 13.4 La–O (2.33 to 2.71 Å) bonds per nm², for the two new faces together.", "The slab's two sides differ, so its energy and stress are their means, and any pair of numbers is in the order of the terminations.", "The slab is bare and stoichiometric. A learned potential (PET-OMat) chose its cut.", "The remaining notes are on the crystal's structure and ground state.", "In a wide-gap oxide of Ti, V, Nb, Ta, Mo or W, the gap in r²SCAN is typically 0 to 15% below the measured edge of absorption, by our tests."], "caution": "Some of these results are doubtful; see the notes after them.", "values": {"mean_surface_energy_J_per_m2": null, "ionisation_energy_eV": null, "electron_affinity_eV": null}, "structure": {"cell": {"a": 7.049, "b": 7.21, "c": 7.323, "alpha": 93.56, "beta": 90.48, "gamma": 88.6}, "sites": [["La", "1a", 0, 0, 0], ["La", "1a", 0.2243, 0.4189, 0.3032], ["La", "1a", 0.5139, 0.2349, 0.8321], ["La", "1a", 0.744, 0.7601, 0.5812], ["Mo", "1a", 0.0463, 0.4173, 0.7728], ["Mo", "1a", 0.1914, 0.9126, 0.4744], ["Mo", "1a", 0.5294, 0.7876, 0.0215], ["Mo", "1a", 0.7017, 0.2966, 0.3609], ["O", "1a", 0.0478, 0.0057, 0.6553], ["O", "1a", 0.1965, 0.3296, 0.9676], ["O", "1a", 0.212, 0.0704, 0.3015], ["O", "1a", 0.2578, 0.3506, 0.6272], ["O", "1a", 0.3657, 0.681, 0.1657], ["O", "1a", 0.3533, 0.9614, 0.9479], ["O", "1a", 0.4094, 0.8444, 0.5642], ["O", "1a", 0.5364, 0.256, 0.1753], ["O", "1a", 0.5798, 0.5974, 0.8576], ["O", "1a", 0.5673, 0.4993, 0.4459], ["O", "1a", 0.6667, 0.1195, 0.5116], ["O", "1a", 0.7178, 0.8383, 0.1839], ["O", "1a", 0.7033, 0.9432, 0.8522], ["O", "1a", 0.8563, 0.2843, 0.8597], ["O", "1a", 0.9132, 0.2711, 0.2247], ["O", "1a", 0.9069, 0.4335, 0.5476], ["O", "1a", 1.02, 0.6583, 0.8346], ["O", "1a", 1.0519, 0.7246, 0.3853]], "relaxed_in": "r²SCAN", "starting_structure": "a calculated one from the Materials Project", "slab": {"atoms": 130, "thickness_A": 24.9, "surface_cell": {"a": 7.05, "b": 10.59, "gamma": 88.7}}}, "ground_state": {"method": "r²SCAN", "program": "dft", "energy_above_hull_meV_per_atom": 18, "magnetic_order": "none"}, "notes_on_the_results": {"notes": ["As cut, the slab has an electric field inside, from a polar cut or from charge that passes between its sides, and it wasn't relaxed. Another termination of this face needn't have one. Such a field tilts a slab's levels, and makes its energy depend on its thickness. So its figures are unreliable, and none is given as a value.", "The remaining notes are on the crystal's structure and ground state.", "The crystal's relaxation moved far from the starting structure.", "Another structure of this formula, one built by analogy in space group P-1, lies 18 meV per atom below the crystal."], "on_the_method": {"known_error": "None applies, since it gives no value."}}, "run_times": {"this_property": ["The learned potential PET-OMat, first guess at the structure, which DFT may not use (26 atoms): 12 s on 4 vCPUs (AMD EPYC).", "The learned potential PET-OMat, screening and relaxations of candidate slabs, 6 runs (at most 128 atoms): from 3.0 min (1 face) to 12 min (14 faces) on 16 vCPUs, summing to 36 min.", "r²SCAN single point, 19 runs: from 8 s (26 atoms, 45 k-points) to 15 min (156 atoms, 32 k-points, cell with vacuum) on 16 vCPUs, summing to 56 min.", "r²SCAN single point (26 atoms, 30 k-points): 29 s on 4 vCPUs (AMD EPYC).", "r²SCAN single point with band energies, 2 runs (26 atoms, bands at 1 k-point): 18 s (16 k-points) and 29 s (3×3×3 k-mesh) on 4 vCPUs (AMD EPYC).", "HSE06 single point with band energies (26 atoms, 16 k-points, bands at 1 k-point): 63 s on 16 vCPUs (AMD EPYC).", "Together these used 25 vCPU-hours.", "These runs were for 8 cuts of its faces together."]}}